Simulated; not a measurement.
{"formula": "C13H19NO3", "space_group": "P-1", "property": "band gap", "method": {"name": "HSE06, without phonons or spin–orbit coupling, but for the values that name the coupling", "program": "dft", "known_error": "In our tests on crystals of molecules or rare-gas atoms, HSE06's gap was 2 to 4.6 eV narrower than our G₀W₀'s and 3.8 narrower than one measured band gap, though 0.3 above one edge of absorption."}, "notes": ["HSE06's band edges were sought on its k-mesh, at points where the ground state's bands lie at or near their edges, and where its own levels pointed to a narrower gap. So a place that symmetry doesn't fix is usually taken from those bands, and is only rough.", "Coordinates of k are in the reciprocal axes of the conventional cell."], "values": {"band_gap_eV": 4.14, "gap_type": "indirect", "valence_top_at": "zone-boundary point k = (0.5, 0, −0.5)", "conduction_bottom_at": "zone-boundary point k = (0.5, −0.5, 0)", "least_direct_gap_eV": 4.2, "least_direct_gap_at": "near k = (−0.5, 0.25, 0.06)", "band_gap_with_spin_orbit_eV": 4.14}, "structure": {"cell": {"a": 5.22, "b": 10.34, "c": 10.993, "alpha": 94.3, "beta": 102.14, "gamma": 102.64}, "sites": [["C", "2i", 0.0201, 0.4178, 0.3152], ["C", "2i", 0.0651, 0.5683, 0.3418], ["C", "2i", 0.1964, 0.7574, 0.0688], ["C", "2i", 0.216, 0.8934, 0.0888], ["C", "2i", 0.2572, 0.6463, 0.7676], ["C", "2i", 0.3278, 0.0701, 0.7897], ["C", "2i", 0.3322, 0.1456, 0.4715], ["C", "2i", 0.3421, 0.6361, 0.4241], ["C", "2i", 0.3489, 0.2063, 0.8068], ["C", "2i", 0.3811, 0.7859, 0.457], ["C", "2i", 0.4159, 0.7061, 0.1226], ["C", "2i", 0.4539, 0.9814, 0.1577], ["C", "2i", 0.4638, 0.126, 0.1705], ["H", "2i", 0.0435, 0.3739, 0.4033], ["H", "2i", 0.0397, 0.6099, 0.2525], ["H", "2i", 0.0919, 0.4084, 0.6139], ["H", "2i", 0.0441, 0.9312, 0.0488], ["H", "2i", 0.1448, 0.2806, 0.052], ["H", "2i", 0.1745, 0.3946, 0.2692], ["H", "2i", 0.1255, 0.8242, 0.7934], ["H", "2i", 0.1413, 0.0058, 0.7332], ["H", "2i", 0.1878, 0.1572, 0.5282], ["H", "2i", 0.182, 0.2474, 0.7656], ["H", "2i", 0.2386, 0.8035, 0.5131], ["H", "2i", 0.2381, 0.5224, 0.0552], ["H", "2i", 0.2863, 0.6025, 0.8557], ["H", "2i", 0.2776, 0.189, 0.385], ["H", "2i", 0.3083, 0.0388, 0.4463], ["H", "2i", 0.3302, 0.8303, 0.3703], ["H", "2i", 0.3757, 0.5893, 0.5106], ["H", "2i", 0.4155, 0.6279, 0.7223], ["H", "2i", 0.4964, 0.6181, 0.3753], ["O", "2i", 0.0294, 0.3309, 0.0014], ["O", "2i", 0.2532, 0.1683, 0.1485], ["O", "2i", 0.4068, 0.5742, 0.1096], ["N", "2i", 0.2923, 0.7897, 0.7915]], "relaxed_in": "r²SCAN+rVV10", "starting_structure": "a measured one from the Crystallography Open Database"}, "ground_state": {"method": "r²SCAN+rVV10", "program": "dft", "energy_above_hull_meV_per_atom": 111, "band_gap_eV": 3.34, "magnetic_order": "none"}, "notes_on_the_results": {"notes": ["Spin–orbit coupling doesn't change the gap in r²SCAN on this structure, and so is taken not to change HSE06's."]}, "run_times": {"this_property": ["HSE06 single point with band energies (72 atoms, 12 k-points, bands at 5 k-points): 35 s on 32 vCPUs (Intel Xeon).", "r²SCAN single point, 2 runs (72 atoms): 10 s (20 k-points) and 25 s (84 k-points) on 16 vCPUs (Intel Xeon).", "r²SCAN single point with band energies, 2 runs (72 atoms, 20 k-points): 17 s (bands at 29 k-points) and 34 s (bands at 80 k-points) on 16 vCPUs (Intel Xeon).", "r²SCAN+SOC single point with band energies (72 atoms, 20 k-points, with a search for the band edges over many further k-points): 37 s on 16 vCPUs (Intel Xeon).", "Together these used 51 vCPU-minutes.", "Of these, the runs added for a study of the band edges with spin–orbit coupling (methods run: r²SCAN, r²SCAN+SOC) used 33 vCPU-minutes.", "A calculation may also rest on runs that weren't added for it."]}}